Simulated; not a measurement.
{"formula": "K2LiPaTe4", "space_group": "P2/m", "property": "effective masses", "method": {"name": "r²SCAN+rVV10 without spin–orbit coupling or phonons, as the bare bands' conductivity masses, averaged over each edge's carriers at 300 K", "program": "The DFT code and BoltzTraP2 26.3.1"}, "notes": ["A carrier's mass is the harmonic mean over directions.", "The distance to the next band is the least at one k-point, among the states within 0.1 eV of the edge.", "Values are capped at 50 mₑ. A heavier mass is only rough, and the interpolation's noise can make it far too light.", "In reality an actinide's 5f bands are much changed by spin–orbit coupling and by correlation, which are left out, so the figures for any edge that is made of them are only a rough guide.", "Coordinates of k are in the reciprocal axes of the conventional cell.", "The remaining notes are on the crystal's structure and ground state.", "Few compounds of Pa have been made, so a missing competing phase is likelier than usual.", "Without spin–orbit coupling, a narrow gap in r²SCAN+rVV10 of a compound of Sb, Te, Hg or Tl can be too wide as well as too narrow.", "With spin–orbit coupling a gap in r²SCAN+rVV10 is usually too narrow, so it needn't be nearer the real one than the gap without."], "caution": "Some of these results are doubtful; see the notes after them.", "structure": {"cell": {"a": 7.554, "b": 4.533, "c": 8.391, "beta": 107.61}, "sites": [["K", "1a", 0, 0, 0], ["K", "1e", 0.5, 0.5, 0], ["Li", "1f", 0, 0.5, 0.5], ["Pa", "1g", 0.5, 0, 0.5], ["Te", "2m", 0.2476, 0, 0.7044], ["Te", "2n", 0.2671, 0.5, 0.2944]], "relaxed_in": "r²SCAN+rVV10", "starting_structure": "a calculated one from the Alexandria database"}, "values": {"electron_mass_mₑ": 11, "electron_masses_by_direction_mₑ": {"along b": 3.9, "at 16° from [101]": "over 50", "at 9° from [10−1]": "over 50"}, "electron_density_of_states_mass_mₑ": 14, "effective_density_of_conduction_states_at_300_K_per_cm3": 1.3e+21, "conduction_bottom_at": "zone-boundary point k = (0.5, 0.5, −0.5)", "distance_to_the_next_conduction_band_eV": 0.01, "hole_mass_mₑ": 2.2, "hole_masses_by_direction_mₑ": {"at 9° from the normal to the bc plane": 1.3, "along b": 3.1, "at 9° from c": 3.8}, "hole_density_of_states_mass_mₑ": 5.2, "effective_density_of_valence_states_at_300_K_per_cm3": 3e+20, "valence_top_at": "near k = (0.22, 0.1, −0.32)", "distance_to_the_next_valence_band_eV": 0.02}, "ground_state": {"method": "r²SCAN+rVV10", "program": "dft", "energy_above_hull_meV_per_atom": 31, "magnetic_order": "none"}, "notes_on_the_results": {"notes": ["Electrons, whose edge lies at the zone-boundary point k = (0.5, 0.5, −0.5): 3.93 mₑ along b, 74 at 16° from [101] and 200 at 9° from [10−1], with a harmonic mean of 11.0. Their density-of-states mass, with all bands and valleys, is 13.8 mₑ. At the edge's own wavevector, the next band lies 0.05 eV higher. Among the states within 0.1 eV of the edge, that vertical distance falls to about 0.01 eV.", "HSE06 puts the conduction bottom at zone-boundary point k = (0.5, 0.5, 0), so the electrons' masses may differ from these."], "on_the_method": {"known_error": "We have no test on bands as narrow as its electrons', whose masses depend strongly on the functional, and whose real carriers often hop as small polarons."}}, "run_times": {"this_property": ["r²SCAN+rVV10 single point with band energies, 5 runs (8 atoms, 96 k-points): from 9 s (bands at 63 k-points) to 21 s (bands at 320 k-points) on 16 vCPUs (Intel Xeon), summing to 76 s.", "r²SCAN+rVV10 single point with band energies, 2 runs (8 atoms, 96 k-points): 19 s (bands at 1 k-point) and 30 s (bands at 7 k-points) on 4 vCPUs (Intel Xeon).", "BoltzTraP2, band interpolation and Boltzmann transport (8 atoms, 9 bands, 583 irreducible k-points): 24 s on 4 vCPUs (AMD EPYC).", "Together these used 25 vCPU-minutes."]}}